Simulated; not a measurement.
{"formula": "CdC4N2H4Cl2", "space_group": "C2/m", "property": "Seebeck coefficient against doping and temperature", "of": {"carriers": "holes"}, "method": {"name": "Boltzmann equation at a constant relaxation time, on HSE06's bands with spin–orbit coupling", "program": "The DFT code and BoltzTraP2 26.3.1", "known_error": "In our only tests with gaps over 1 eV in r²SCAN, on three oxides and TiCoSb, whose gaps reach 2.2 eV, it fell short of all 14 measured coefficients, typically by a third. Our tests had bands that were fitted to HSE06's levels at fewer k-points."}, "notes": ["Each mass is that of one parabolic band with as many holes and the same conductivity or Seebeck coefficient.", "The values without an axis are for grains of all orientations side by side. In so low a symmetry the axes are the conductivity's principal ones, which are found anew at each doping and temperature.", "While one sign of carrier conducts, the coefficient depends on how the relaxation time changes with energy, and not on its length. The second set of values has scattering in proportion to the density of states, which in doped crystals missed measurements by more, nearly always falling short, and sometimes had the wrong sign.", "Doping only moves the Fermi level in the static crystal's bands, which is crude at 10²¹ per cm³. Phonon drag and polarons are left out, and whether the crystal can be so doped or so heated isn't calculated.", "The remaining notes are on the crystal's structure and ground state.", "The gap in r²SCAN+rVV10 is typically 20 to 30% too narrow, by our tests."], "caution": "Some of these results are doubtful; see the notes after them.", "structure": {"cell": {"a": 11.722, "b": 7.524, "c": 3.725, "beta": 94.37}, "sites": [["Cd", "2a", 0, 0, 0], ["C", "8j", 0.0912, 0.4078, 0.9104], ["N", "4g", 0, 0.3164, 0], ["H", "8j", 0.1647, 0.3332, 0.8348], ["Cl", "4i", 0.1578, 0, 0.537]], "relaxed_in": "r²SCAN+rVV10", "starting_structure": "a measured one from the Crystallography Open Database"}, "values": {"net_doping_per_cm3": [1e+18, 1e+19, 1e+20, 1e+21], "seebeck_coefficient_microvolt_per_K": {"300 K": [649, 452, 262, 100], "600 K": [741, 543, 346, 158], "900 K": [783, 585, 387, 193]}, "seebeck_coefficient_with_scattering_by_density_of_states_microvolt_per_K": {"300 K": [554, 358, 180, 81], "600 K": [680, 483, 289, 120], "900 K": [734, 536, 339, 152]}, "seebeck_coefficient_by_axis_microvolt_per_K": {"best conducting": {"300 K": [654, 457, 266, 94], "600 K": [729, 530, 333, 137], "900 K": [761, 563, 364, 166]}, "second": {"300 K": [621, 423, 231, 159], "600 K": [804, 606, 410, 223], "900 K": [838, 640, 442, 241]}, "third": {"300 K": [646, 449, 270, 85], "600 K": [745, 547, 353, 192], "900 K": [826, 628, 432, 249]}}, "conductivity_over_relaxation_time_1e18_per_ohm_m_s": {"300 K": [0.018, 0.17, 1.7, 15], "600 K": [0.015, 0.15, 1.5, 14], "900 K": [0.013, 0.13, 1.3, 12]}, "conductivity_over_relaxation_time_by_axis_1e18_per_ohm_m_s": {"best conducting": {"300 K": [0.04, 0.4, 4.0, 36], "600 K": [0.034, 0.34, 3.4, 30], "900 K": [0.027, 0.27, 2.7, 24]}, "second": {"300 K": [0.0068, 0.067, 0.63, 5.1], "600 K": [0.0062, 0.062, 0.62, 7.1], "900 K": [0.0072, 0.072, 0.72, 7.7]}, "third": {"300 K": [0.0054, 0.054, 0.5, 4.0], "600 K": [0.005, 0.05, 0.49, 4.4], "900 K": [0.0049, 0.049, 0.49, 4.8]}}, "fermi_level_below_the_valence_band_top_eV": {"300 K": [-0.12, -0.06, 0.0, 0.1], "600 K": [-0.31, -0.19, -0.07, 0.08], "900 K": [-0.52, -0.34, -0.16, 0.04]}, "conductivity_mass_in_electron_masses": {"300 K": [1.6, 1.6, 1.6, 1.9], "600 K": [1.9, 1.9, 1.9, 2.0], "900 K": [2.1, 2.1, 2.2, 2.3]}, "seebeck_mass_in_electron_masses": {"300 K": [3.3, 3.4, 3.5, 3.6], "600 K": [3.4, 3.4, 3.4, 3.3], "900 K": [3.1, 3.1, 3.1, 3.0]}, "highest_power_factor_over_relaxation_time_1e10_W_per_m_K2_s": {"300 K": 17, "600 K": 35, "900 K": 45}, "doping_at_that_power_factor_per_cm3": {"300 K": 5e+20, "600 K": 9e+20, "900 K": 1e+21}, "seebeck_coefficient_at_that_power_factor_microvolt_per_K": {"300 K": 143, "600 K": 167, "900 K": 193}, "gap_of_these_bands_eV": 3.84}, "ground_state": {"method": "r²SCAN+rVV10", "program": "dft", "energy_above_hull_meV_per_atom": 196, "magnetic_order": "none"}, "notes_on_the_results": {"notes": ["HSE06's levels were calculated at every k-point. A rough fit to them, from r²SCAN's bands, served only to choose the first of those k-points.", "The bands have a gap of 3.84 eV, against a gap of 2.83 eV in r²SCAN with spin–orbit coupling.", "Within 0.3 eV of their top, the valence bands have maxima at the zone-boundary point k = (1, 0, 0) (one valley), at Γ (one valley, 0.03 eV lower), at the zone-boundary point k = (0, 0, 0.5) (one valley, 0.09 eV lower) and at Γ (one valley, 0.24 eV lower). Here k is in the reciprocal axes of the conventional cell. Valleys with a barrier of under 15 meV between them count as one. Where two bands cross, the interpolation can make the crossing look like a valley.", "The sums count the calculated bands' states within 1.2 eV of the band edges, with BoltzTraP2's limit on the Fermi function's argument (fd._FD_XMAX) set to 60. For the second set, our script finds the mean squared velocity at each energy in bins of 0.005 meV, on up to eight randomly shifted k-meshes.", "BoltzTraP2 interpolated the bands from 242 k-points that symmetry leaves distinct, and misses further points near the edges by about 1 meV. As a check, the sums were repeated with those further points in the interpolation, with other random shifts. That changes the given tables of Seebeck coefficients and conductivities by 1% or less, with a coefficient's size taken as at least 86 μV/K and at most 500.", "The highest power factor is sought among the dopings of 10¹⁷ to 10²¹ per cm³ that give the coefficient the carriers' own sign, and leave the Fermi level within 0.5 eV of the gap. At 900 K it is still rising at one of those limits."]}, "run_times": {"this_property": ["r²SCAN single point, 2 runs (13 atoms): 7 s (54 k-points) and 14 s (240 k-points) on 4 vCPUs (AMD EPYC).", "r²SCAN single point with band energies (13 atoms, 54 k-points, bands at 118 k-points): 6 s on 16 vCPUs (AMD EPYC).", "r²SCAN single point with band energies, 2 runs (13 atoms, 54 k-points): 6 s (bands at 35 k-points) and 6 s (bands at 15 k-points) on 4 vCPUs (AMD EPYC).", "r²SCAN+SOC single point with band energies, 5 runs (13 atoms, 54 k-points): from 6 s (bands at 14 k-points) to 34 s (bands at 204 k-points) on 16 vCPUs, summing to 71 s.", "Gaussian-process model of a hybrid's correction to the bands, 4 runs: 1 to 2 s each on 4 vCPUs (AMD EPYC), summing to 6 s.", "HSE06+SOC single point with band energies, 3 runs (13 atoms, 36 k-points, light settings): from 42 s (bands at 26 k-points) to 54 s (bands at 20 k-points) on 16 vCPUs, summing to 2.3 min.", "HSE06+SOC single point with band energies, 2 runs (13 atoms, 36 k-points, bands at 150 k-points, light settings): 10 to 27 min each on 16 vCPUs (Intel Xeon).", "BoltzTraP2, band interpolation and Boltzmann transport, 2 runs (13 atoms, 9 bands): 23 s (282 irreducible k-points) and 24 s (242 irreducible k-points) on 4 vCPUs (AMD EPYC).", "BoltzTraP2, band interpolation and search for valleys (13 atoms, 9 bands, 242 irreducible k-points): 3 s on 4 vCPUs (AMD EPYC).", "Together these used 11 vCPU-hours."]}}